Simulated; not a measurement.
{"formula": "SiTe3", "space_group": "Pnma", "property": "surface energy and work function", "of": {"face": "(0 0 1)", "termination": "2 Te (out of SiTe3), with SiTe (out of SiTe3) at 1.30 Å and SiTe3 at 3.70 Å beneath it as cut"}, "method": {"name": "r²SCAN+rVV10 on a slab", "program": "dft", "known_error": "In our r²SCAN tests, work functions were 0.2 eV too low on average and up to 0.7 (37 faces of 16 crystals), and five elements' mean surface energies within 21% of measurement; compounds' are untested."}, "notes": ["The surface stress is rough: in our test on one face of a metal, it went from 0.8 to 1.9 N/m with the mesh and the thickness.", "The cut isn't flat, but goes round some atoms.", "The cut breaks 2.7 Te–Te (2.78 Å) bonds per nm², for the two new faces together.", "The slab is bare and stoichiometric. A learned potential (PET-OMat) chose its cut and starting positions, from which r²SCAN+rVV10 relaxed it. A reconstruction may have been missed, and no other thickness was tried.", "The values leave out spin–orbit coupling."], "caution": "Some of these results are doubtful; see the notes after them.", "values": {"surface_energy_J_per_m2": 0.39, "work_function_eV": 4.72, "tensile_surface_stress_averaged_over_directions_N_per_m": -0.3, "outer_atoms_move_out_from_slab_middle_A": {"Te": 0.51}}, "structure": {"cell": {"a": 6.456, "b": 11.274, "c": 7.327}, "sites": [["Si", "4c", 0.0143, 0.25, 0.0864], ["Te", "4c", 0.1206, 0.25, 0.4176], ["Te", "8d", 0.1395, 0.0719, 0.9069]], "relaxed_in": "r²SCAN+rVV10", "starting_structure": "a calculated one from the Alexandria database", "slab": {"atoms": 32, "thickness_A": 14.7, "surface_cell": {"a": 6.46, "b": 11.27, "gamma": 90.0}}}, "ground_state": {"method": "r²SCAN+rVV10", "program": "dft", "energy_above_hull_meV_per_atom": 73, "magnetic_order": "none"}, "notes_on_the_results": {"notes": ["Relaxing forms new Te–Te bonds of 2.82 Å in place of severed ones.", "The slab has a gap of 0.16 eV, at whose middle the Fermi level is taken.", "The atoms of so soft a crystal can stay where the learned potential left them, with forces under the limit, so the outer atoms' moves are unsure.", "Another cut of this face gives 0.33 J/m².", "The remaining notes are on the crystal's structure and ground state.", "The ground state's bands, in r²SCAN+rVV10, touch or overlap only slightly, and that functional can close a real gap."]}, "run_times": {"this_property": ["The learned potential PET-OMat, first guess at the structure, which DFT may not use (16 atoms): 8 s on 4 vCPUs (AMD EPYC).", "The learned potential PET-OMat, screening and relaxations of candidate slabs, 3 runs (at most 128 atoms): from 2.5 min (1 face) to 15 min (13 faces) on 16 vCPUs (AMD EPYC), summing to 23 min.", "r²SCAN+rVV10 relaxation in a fixed cell, 4 runs (cell with vacuum): from 38 s (16 atoms, 30 k-points, 8 steps) to 1.8 min (32 atoms, 24 k-points, 9 steps) on 16 vCPUs (AMD EPYC), summing to 5.2 min.", "r²SCAN+rVV10 single point, 7 runs: from 24 s (16 atoms, 405 k-points) to 49 s (32 atoms, 45 k-points, cell with vacuum) on 16 vCPUs (AMD EPYC), summing to 4.0 min.", "r²SCAN+rVV10 single point with band energies, 3 runs (cell with vacuum): from 33 s (16 atoms, 72 k-points, bands at 16 k-points) to 67 s (32 atoms, 45 k-points, bands at 14 k-points) on 16 vCPUs (AMD EPYC), summing to 2.5 min.", "Together these used 9.1 vCPU-hours.", "These runs were for 4 cuts of its faces together."]}}